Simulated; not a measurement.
{"formula": "Bi2Te2S", "space_group": "R-3m", "property": "point defect", "of": {"defect": "interstitial Te"}, "method": {"name": "HSE06 supercell at one k-point, with the atoms held where r²SCAN+rVV10 left them after a search in PBEsol, and corrected for its size", "program": "VASP 6.6.1, with our DFT code for the band gap and the permittivities, and pydefect 0.10.1 for the correction", "known_error": "This sort of defect wasn't checked systematically, but donors' levels deeper than 0.1 eV were 0.3 eV from measured ones on average, and anion vacancies' 0.5 eV."}, "notes": ["Charges from +4 to −2 were calculated, in a supercell of 50 atoms whose images lie 11.3 Å apart. There, at one mean-value k-point, away from Γ, VASP relaxed 34 defect structures with PBEsol, and then, with r²SCAN+rVV10, the best at each charge that the defect held. A relaxation stops, often at its first step in the second functional, once it is predicted to gain under 4 meV more in the first or 8 meV in the second, and that gain is counted. One that runs out of steps may have up to 50 meV left. The size correction (after Kumagai and Oba) uses a static permittivity of 16 to 84 by axis.", "Each charge's spin was chosen in PBEsol, at a k-point that splits degenerate levels, so a higher one may be the true one. Only its likeliest places were calculated, so a lower one may have been missed. Only the nearest neighbours are listed, so longer bonds may be left out.", "The remaining notes are on the crystal's structure and ground state.", "The ground state's two gaps alone don't show whether spin–orbit coupling has inverted the bands.", "Without spin–orbit coupling, the gap in r²SCAN+rVV10 of a compound of Pb, Bi or Po can be far wider than the real one, as it is in PbTe and Bi₂Te₃.", "With spin–orbit coupling a gap in r²SCAN+rVV10 is usually too narrow, unless the bands are inverted, so it needn't be nearer the real one than the gap without."], "caution": "Some of these results are doubtful; see the notes after them.", "structure": {"cell": {"a": 4.256, "c": 30.538}, "sites": [["Bi", "6c", 0, 0, 0.3901], ["Te", "6c", 0, 0, 0.2185], ["S", "3a", 0, 0, 0]], "relaxed_in": "r²SCAN+rVV10", "starting_structure": "a measured one from the Crystallography Open Database"}, "values": {"host_band_gap_eV": 0.78}, "ground_state": {"method": "r²SCAN+rVV10", "program": "our DFT code", "energy_above_hull_meV_per_atom": 0, "magnetic_order": "none"}, "notes_on_the_results": {"notes": ["VASP then ran HSE06 on seven of the defect's structures and on the perfect cell, with the atoms held. Those are the states that were stable in r²SCAN or might become so, and the hybrid hasn't tested any other charge. The valence-band top is the perfect cell's highest level, moved by r²SCAN's step from its k-point to the true top, and the gap of 0.8 eV is HSE06's by our DFT code. These values leave out spin–orbit coupling, which narrows the ground state's gap by 0.41 eV.", "As the Fermi level rises through the gap, the defect's charge goes from +4 to +1, then 0. (+4/+1) lies 0.50 eV above the valence-band top and 0.28 eV below the conduction-band bottom. It takes more than one electron at once (negative U), and there the charge +3 lies 0.22 eV higher and +2 lies 0.11 eV higher. (+1/0) lies 0.51 eV above the valence-band top and 0.28 eV below the conduction-band bottom. No negative state was found to be stable in the gap (though the crossing (0/−1) lies only 0.41 eV inside the conduction band).", "Counting from the valence-band top, the study from r²SCAN+rVV10's energies, in the same gap, has (+4/+1) at 0.47 eV; (+1/0) at 0.51 eV.", "At a charge of 0, it has 3 Te at 2.74 to 3.32 Å and 1 Bi at 2.90 Å, and one Te atom has moved 1.4 Å away from it. At a charge of +1, with one unpaired electron and 42% of the atoms' spin on one Te, it has 2 Te at 2.69 to 3.24 Å and 1 Bi at 2.95 Å, and one Te atom has moved 1.1 Å away from it. At a charge of +4, it has 6 Te at 2.99 Å and 2 Bi at 3.64 Å.", "Not every starting structure settled in the search for a distortion that traps an electron at a charge of +2, so a lower state at a charge of +1 may have been missed.", "The remaining notes are on the crystal's structure and ground state.", "Learned potentials relaxed some other structures of this formula and put them higher, and DFT didn't calculate them, so one may still be lower."]}, "run_times": {"this_property": ["Our DFT code, r²SCAN single point, 2 runs (5 atoms): 3 s (64 k-points) and 5 s (338 k-points) on 4 vCPUs (AMD EPYC).", "Our DFT code, r²SCAN single point with band energies, 3 runs (5 atoms): from 3 s (169 k-points, bands at 3 k-points) to 6 s (169 k-points, bands at 88 k-points) on 4 vCPUs, summing to 14 s.", "Our DFT code, HSE06 single point with band energies (5 atoms, 100 k-points, bands at 3 k-points): 28 s on 16 vCPUs (AMD EPYC).", "Our DFT code, r²SCAN DFPT Γ-point phonons, permittivity and Born charges with their ground state (5 atoms, 338 k-points, further k-points of its own for the field's response): 2.3 min on 4 vCPUs (Intel Xeon 6975P-C).", "pydefect, finite-size charge corrections, 38 runs: 2 to 3 s each on 4 vCPUs, summing to 85 s.", "Its runs, timed or not, include those on the perfect crystal, and the semilocal search for the defect's structures."]}}